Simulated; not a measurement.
{"formula": "Al2Se3", "space_group": "Cc", "property": "Bader charges", "method": {"name": "r²SCAN, with Bader's analysis of the density", "program": "our DFT code", "known_error": "In our tests on over 100 crystals, our DFT code's and VASP's mean charges of an element differed by 0.01 e in the median, and by about 0.3 e at most, in perchlorates, where our DFT code's match a calculation with all the electrons."}, "notes": ["Sites are numbered by element in the order of the structure's list, and are given only where an element's atoms differ by 0.05 e or more.", "A Bader charge is not an oxidation state: in a salt it's usually smaller, and in an alloy it also counts how the atoms share the space.", "Our own script averages the atoms' charges, and gives any maximum of the density on a bond between two like atoms of a non-metal or metalloid to those atoms.", "The remaining notes are on the crystal's structure and ground state.", "The gap in r²SCAN is typically 20 to 30% too narrow, by our tests."], "values": {"mean_charges_e": {"Al": 2.22, "Se": -1.48}, "charges_of_unlike_sites_e": {"Se1": -1.5, "Se2": -1.43, "Se3": -1.51}, "mean_basin_volumes_Å3": {"Al": 6.4, "Se": 38.0}}, "structure": {"cell": {"a": 11.823, "b": 6.778, "c": 7.392, "beta": 121.09}, "sites": [["Al", "4a", 0, 0.0658, 0], ["Al", "4a", 0.1589, 0.4036, 0.4878], ["Se", "4a", 0.0291, 0.4141, 0.1034], ["Se", "4a", 0.2021, 0.0885, 0.6276], ["Se", "4a", 0.3628, 0.4111, 0.1151]], "relaxed_in": "r²SCAN", "starting_structure": "a measured one from the Crystallography Open Database"}, "ground_state": {"method": "r²SCAN", "program": "our DFT code", "energy_above_hull_meV_per_atom": 0, "magnetic_order": "none"}, "run_times": {"this_property": ["Our DFT code, r²SCAN single point with Bader charges (10 atoms, 144 k-points): 19 s on 4 vCPUs (AMD EPYC)."]}}